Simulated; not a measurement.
{"formula": "AgUCl6", "space_group": "C2/m", "property": "electric field gradients and quadrupole couplings", "method": {"name": "r²SCAN+rVV10", "program": "dft", "known_error": "In our tests on 74 crystals, none a known magnet or with a U, 83 quadrupole couplings lay typically 10% from the measured ones, but small ones can be far off, and in four salts with nearly degenerate d orbitals Fe's Mössbauer splittings were mostly 1.6 to 3 times too large."}, "notes": ["The gradients are for atoms at rest. Vzz is the tensor's principal value of largest size. A coupling is the size of eQVzz/h, for the isotope's tabulated quadrupole moment Q (Stone, IAEA, INDC(NDS)-0833, 2021). A site's number counts its element's sites in the structure's order.", "Spin–orbit coupling is left out, which can move the gradients at and beside U. In our tests it moved some heavy elements' by next to nothing, and Bi's in Bi₂Se₃ by over half.", "The gradients are those of the magnetic state, whose order, uneven filling of the orbitals or slight distortion can give a site a gradient or an asymmetry that the structure's symmetry forbids. Where it makes a site's atoms differ, the largest is given. An NQR line leaves out the hyperfine field of that order, which would split it.", "The remaining notes are on the crystal's structure and ground state.", "A partly filled 5f shell has several states in r²SCAN, and a calculation can end in one that is up to 0.1 eV per atom above the lowest, with another gap and another ranking of the magnetic orders. In our tests against measurement, r²SCAN bound uranium's fluorides and chlorides too strongly, by 0.06 to 0.24 eV per atom, and most at its highest valences.", "The ground state's moments on uranium are the spins alone, without the orbital moments that spin–orbit coupling brings. The real moments on uranium, and their order, may be quite different, or they may vanish.", "r²SCAN puts the filled 5f levels of uranium too high and the empty ones too low, so the real gap may be much wider than r²SCAN's, as it was by 1.5 to 2 eV in our tests of three dioxides.", "With spin–orbit coupling a gap in r²SCAN+rVV10 is usually too narrow, so it needn't be nearer the real one than the gap without.", "r²SCAN+rVV10 can choose the wrong magnetic order, or give one to a crystal that really has none."], "caution": "The crystal's structure or ground state is in some doubt; see the notes after the results.", "values": {"sites": {"Ag": {"Vzz_1e21_V_per_m2": 3.88, "asymmetry": 0.42}, "U": {"Vzz_1e21_V_per_m2": null}, "Cl1": {"Vzz_1e21_V_per_m2": 8.19, "asymmetry": 0.04, "Vzz_axis": "along its bonds to Ag and U", "isotope": "35Cl", "quadrupole_coupling_size_MHz": 16.2, "highest_NQR_line_MHz": 8.1}, "Cl2": {"Vzz_1e21_V_per_m2": -5.65, "asymmetry": 0.09, "Vzz_axis": "at 90° to its shortest bond (to U)", "isotope": "35Cl", "quadrupole_coupling_size_MHz": 11.2, "highest_NQR_line_MHz": 5.59}}}, "structure": {"cell": {"a": 6.505, "b": 11.003, "c": 6.414, "beta": 110.06}, "sites": [["Ag", "2a", 0, 0, 0], ["U", "2d", 0, 0.5, 0.5], ["Cl", "4i", 0.257, 0, 0.7317], ["Cl", "8j", 0.2328, 0.3332, 0.7449]], "relaxed_in": "r²SCAN+rVV10", "starting_structure": "a calculated one from the Open Quantum Materials Database"}, "ground_state": {"method": "r²SCAN+rVV10", "program": "dft", "energy_above_hull_meV_per_atom": 11, "magnetic_order": "antiferromagnetic", "kind_of_order_is_decided_in_this_method": false}, "notes_on_the_results": {"notes": ["In 10²¹ V/m², Vzz comes out as +7.48 (asymmetry 0.68) at U. That isn't given as a value, since the f shell may be partly filled, and this calculation can't be relied on for which of its orbitals are filled.", "By Löwdin's projections, Cl1's p orbital along the axis of Vzz holds 1.66 electrons, and the two across it 1.81 each on average; Cl2's p orbital along the axis of Vzz holds 1.82 electrons, and the two across it 1.73 each on average. These counts move charge from anions to cations, so they compare only between sites with like neighbours, and to about 0.03 electron. In our tests an imbalance of under 0.2 electron followed the gradient poorly.", "The remaining notes are on the crystal's structure and ground state.", "The crystal lies 11 meV per atom above another structure of this formula, one from our own calculations in space group R-3.", "The magnetic order is undecided, since the lowest states are too close to rank with confidence.", "The gap depends on the order: in r²SCAN+rVV10 and on the same k-points, another state, with a net moment of 1.0 μB per formula unit, has a gap that is 0.10 eV narrower."]}, "run_times": {"this_property": ["r²SCAN+rVV10 single point with electric field gradients (16 atoms, 96 k-points, spin-polarised): 99 s on 16 vCPUs (Intel Xeon).", "r²SCAN+rVV10 single point (16 atoms, 96 k-points, spin-polarised): 76 s on 16 vCPUs (Intel Xeon).", "Together these used 47 vCPU-minutes."]}}